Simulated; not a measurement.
{"formula": "ZnMnP2O7", "space_group": "P-1", "property": "refractive index and optical absorption", "method": {"name": "r²SCAN+U by independent particles, moved to HSE06's gap, without excitons, local fields, phonons or spin–orbit coupling", "program": "dft", "known_error": "We have no test on magnets, and in our tests on 54 other crystals with direct gaps over 1.2 eV, it missed the refractive index measured below the gap by 3% on average."}, "notes": ["In a magnet one shift for all transitions is crude, and those within an ion's own shell, which colour many such crystals, are missing.", "The onsets share the error of HSE06's gap. We have no test on such salts of divalent manganese, and in our tests on ten ionic halides without moments, to which it gave 4 to 6 eV, HSE06 was 1.1 to 2.6 eV narrower than the measured band gap.", "The remaining notes are on the crystal's structure and ground state.", "In our tests on oxides of divalent Mn or Ni, the gap in r²SCAN with a U was mostly too narrow, by up to 1.8 eV.", "r²SCAN+U can choose the wrong magnetic order, or give one to a crystal that really has none."], "caution": "The crystal's structure or ground state is in some doubt; see the notes after the results.", "structure": {"cell": {"a": 5.353, "b": 6.5, "c": 7.444, "alpha": 80.39, "beta": 84.83, "gamma": 72.67}, "sites": [["Zn", "2i", 0.1801, 0.3478, 0.3523], ["Mn", "2i", 0.2011, 0.8436, 0.8408], ["P", "2i", 0.2819, 0.8104, 0.3938], ["P", "2i", 0.2869, 0.315, 0.9135], ["O", "2i", 0.1151, 0.6521, 0.4233], ["O", "2i", 0.1208, 0.0457, 0.3369], ["O", "2i", 0.1317, 0.5404, 0.8268], ["O", "2i", 0.1367, 0.1478, 0.9277], ["O", "2i", 0.4018, 0.3149, 0.0941], ["O", "2i", 0.4602, 0.7553, 0.216], ["O", "2i", 0.4491, 0.7851, 0.5549]], "relaxed_in": "r²SCAN+U (U = 1.7 eV on Mn)", "starting_structure": "a calculated one from the Materials Project"}, "values": {"refractive_index_at_long_wavelengths": 1.7, "electronic_permittivity": 2.89, "refractive_index_at_589_nm": 1.71, "refractive_index_at_589_nm_by_polarisation": {"at 37° from c": 1.7, "at 51° from a": 1.72, "at 44° from b": 1.72}, "birefringence_at_long_wavelengths": 0.025, "birefringence_at_589_nm": 0.025, "abbe_number": 70, "onset_of_direct_absorption_at_1_per_μm_eV": 6.22, "onset_above_band_gap_eV": 1.19, "onset_of_direct_absorption_at_10_per_μm_eV": 7.77, "direct_absorption_at_589_nm_per_μm": 0, "efficiency_of_an_ideal_solar_cell_0.5_μm_thick_by_direct_absorption_percent": 0.0}, "ground_state": {"method": "r²SCAN+U", "program": "dft", "energy_above_hull_meV_per_atom": 8, "magnetic_order": "antiferromagnetic"}, "notes_on_the_results": {"notes": ["Every transition is moved up by 1.12 eV, which makes the least direct gap 5.12 eV, as in HSE06. The band gap in HSE06 is 5.03 eV, and without phonons nothing is absorbed between the two.", "The transition across r²SCAN+U's least direct gap is forbidden or nearly so: its Kane energy 2|p|²/m is under 0.01 eV. The first transition at that point whose mean Kane energy is 1 eV or more lies 2.67 eV higher.", "Direct absorption that is under 1 per μm, but can still matter in a thick piece, begins at the least direct gap of 5.12 eV.", "Some polarisation reaches 1 per μm at 6.14 eV, and at 6.71 eV all of them do, a spread of 0.57 eV. The first polarisation lies at 52° from a and the last at 44° from b, 50° apart. In between, the strongest absorption falls back to 1.2 per μm, at 6.29 eV.", "The remaining notes are on the crystal's structure and ground state.", "The crystal lies 8 meV per atom above another structure of this formula, one from the Materials Project in space group P2_1/c."]}, "run_times": {"this_property": ["HSE06 single point with band energies (44 atoms, 12 k-points, bands at 7 k-points, spin-polarised): 85 s on 16 vCPUs (AMD EPYC).", "r²SCAN+U single point with independent-particle optics (44 atoms, 84 k-points, 292 bands, k·p interpolation between the k-points, spin-polarised): 4.0 min on 16 vCPUs (AMD EPYC).", "r²SCAN+U single point with independent-particle optics (44 atoms, 84 k-points, 1 k-point for the optics, 89 empty bands, spin-polarised): 2.7 min on 16 vCPUs (AMD EPYC).", "Together these used 2.2 vCPU-hours."]}}